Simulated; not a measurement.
{"material": "amorphous HfSiO₄", "defect": "interstitial Al", "method": "These results are calculated by density functional theory, in the hybrid HSE06 unless a key names another functional. The film is modelled by 6 periodic cells, with no surface, which were chosen from 8 for a low energy, a wide gap and few dangling bonds. First the learned potential PET-MAD-S 1.6 quenched them from the melt at about 70 K/ps, with springs to keep hot anions from pairing. r²SCAN then aged each by keeping whichever of over 100 local disturbances lowered it, and r²SCAN+rVV10 relaxed it to zero stress. Plain r²SCAN then relaxed its atoms once more. Each site is a random hollow of a cell. The film only relaxes about the defect, and isn't melted or annealed with it, so an impurity that was there during growth may be bonded otherwise. The search can move the defect by a bond or more, and to another place at each charge. Our plane-wave PAW DFT code relaxed each charge at fixed volume and spin, first in r²SCAN (500 eV) from distorted starts and from the neighbouring charges' structures, and then in HSE06 (450 eV) from the best of those, at Γ. Spin–orbit coupling and zero-point motion are left out. Charged cells have Kumagai and Oba's correction, and vertical levels that of Gake et al., both in our own code, with the film's dielectric constants from perturbation theory in r²SCAN, at Γ in one to three of its cells.", "known_error": "In our tests, mostly on vacancies, H and main-group guests in oxides and nitrides, a site's thermodynamic level in HSE06 moved by 0.05 eV in VASP at the same structures (root mean square), by 0.2 in a cell four times as large, and by 0.2 with 60% more starts, which moved a mean of six sites by 0.1. Most hardly moved, and a few by 1 eV or more. Those starts moved HSE06's vertical levels by 0.4 eV, and formation energies in both HSE06 and r²SCAN by 0.2, apart from two sites in Si₃N₄. Where we compared them, HSE06's gaps of such cells lay from about 1.5 eV under measured ones (SiO₂ and AlN) to about 1 over (Nb₂O₅), so whether a level near an edge is in a real film's gap isn't settled.", "check_against_measurements": "In HSE06, eleven vertical levels in amorphous oxides were 0.9 eV from measured absorption, photoemission and detrapping energies (root mean square), which misses our bar of 0.6, though an absorption also has the attraction that these leave out. The error in a change was 1.2 eV, against 2.1 for predicting none. HSE06's thermodynamic levels in two silicate glasses failed against redox potentials in melts: under 80% of pairs were in order, and changes were worse than predicting none. A melt compensates each charge and these cells don't, and the errors follow the defect's charge, by about 1 eV for each unit.", "definitions": "A level is the Fermi level at which two relaxed charges are equal in energy, whatever barrier lies between them. A vertical level keeps the atoms of its first charge, and has no attraction between electron and hole. Each method's edges are its own highest filled and lowest empty levels of the same cell with nothing added. They can be tail states, and they and the film's own traps can lie on the miscoordinated atoms that a fast quench leaves. U is the level at which a charge gains an electron less that at which it loses one. It is given only at sites where every carrier is on or beside the defect, and the spin on the Al changes in both steps with no bond between anions made or broken, so its mean needn't be the difference of the mean levels. A carrier counts as spread if under about half of it lies in a sphere of 15 atoms' volume. So small a cell can't hold a shallow, hydrogen-like state. A state with no unpaired electron is spin-restricted. Each method has its own state of each charge, which is the lowest that it found, except that one with a spread carrier has to be 0.7 eV lower to count, and one with a carrier trapped elsewhere 0.5 eV. Charges that weren't tried can be lower, as the film itself can trap further carriers. A bond is any contact within 0.45 Å of the covalent radii's sum that no third atom bridges at over 80°. Formation energies have the Fermi level at the method's own valence edge, and exchange atoms with fcc Al. They leave out what the glass itself gained, where undoing the defect shows a gain. If the Al held all the change, its formal valence would be the charge. An atom's spin or share is that in its Voronoi cell.", "charges_tried": ["+3", "+2", "+1"], "site": "6 of 6", "place_angstrom": [6.08, 5.93, 1.3], "the_host_cells_atoms_by_number_of_bonds_in_r2scan": {"Hf": {"5": 3, "6": 12, "7": 3}, "O": {"2": 36, "3": 36}, "Si": {"4": 18}}, "structure_before_relaxing_made_from_the_r2scan_host": {"lattice_angstrom": [[11.503, -0.005, 0.246], [-0.005, 11.708, -0.087], [0.246, -0.087, 11.244]], "positions_angstrom": {"Hf1": [4.73, 9.12, 5.4], "Hf2": [11.22, 11.03, 1.56], "Hf3": [3.26, 10.63, 8.06], "Hf4": [6.1, 2.56, 10.02], "Hf5": [11.15, 4.14, 5.41], "Hf6": [0.31, 0.24, 9.45], "Hf7": [7.0, 9.18, 3.42], "Hf8": [7.96, 3.81, 1.02], "Hf9": [5.01, 0.48, 4.88], "Hf10": [8.44, 10.36, 5.98], "Hf11": [10.75, 2.57, 1.66], "Hf12": [3.76, 6.9, 3.51], "Hf13": [0.2, 5.58, 2.58], "Hf14": [6.19, 4.19, 4.73], "Hf15": [1.15, 3.53, 7.86], "Hf16": [9.31, 4.44, 9.1], "Hf17": [8.78, 1.14, 3.91], "Hf18": [2.84, 3.65, 4.81], "O19": [5.08, 11.12, 8.54], "O20": [7.39, 2.62, 5.31], "O21": [8.07, 10.08, 10.47], "O22": [9.92, 3.2, 11.4], "O23": [4.56, 1.51, 2.3], "O24": [4.51, 2.45, 4.93], "O25": [8.38, 10.76, 4.04], "O26": [1.13, 10.72, 4.95], "O27": [1.14, 11.14, 7.56], "O28": [5.47, 7.88, 3.83], "O29": [8.85, 7.53, 6.06], "O30": [4.18, 7.17, 1.52], "O31": [2.45, 2.82, 10.64], "O32": [10.13, 10.99, 9.15], "O33": [10.37, 10.15, 6.42], "O34": [10.85, 6.95, 7.58], "O35": [1.98, 6.53, 2.33], "O36": [0.61, 4.25, 0.92], "O37": [5.68, 4.45, 6.58], "O38": [0.27, 2.0, 8.65], "O39": [9.81, 2.66, 5.28], "O40": [4.0, 8.75, 7.37], "O41": [4.64, 1.43, 10.72], "O42": [2.02, 6.72, 7.61], "O43": [6.63, 2.12, 0.71], "O44": [2.31, 2.56, 3.18], "O45": [0.53, 8.11, 9.31], "O46": [8.84, 2.58, 2.45], "O47": [6.76, 9.24, 5.72], "O48": [8.51, 5.93, 8.13], "O49": [2.34, 0.88, 1.07], "O50": [6.34, 3.58, 2.67], "O51": [1.36, 5.11, 4.4], "O52": [9.48, 10.23, 1.32], "O53": [10.56, 0.79, 2.93], "O54": [6.78, 1.02, 3.3], "O55": [6.97, 9.44, 1.51], "O56": [10.72, 6.71, 1.57], "O57": [3.85, 10.98, 6.02], "O58": [3.78, 7.14, 5.62], "O59": [7.65, 5.52, 4.67], "O60": [10.01, 5.72, 10.44], "O61": [7.64, 3.94, 10.27], "O62": [2.98, 5.41, 11.24], "O63": [4.44, 6.16, 8.07], "O64": [8.8, 0.68, 6.1], "O65": [1.87, 8.01, 0.22], "O66": [6.29, 0.24, 6.39], "O67": [1.07, 8.8, 6.71], "O68": [2.98, 0.01, 3.55], "O69": [2.47, 0.39, 9.62], "O70": [3.12, 4.03, 7.05], "O71": [11.27, 0.98, 0.4], "O72": [0.74, 10.19, 10.8], "O73": [3.01, 9.03, 3.99], "O74": [6.84, 1.36, 8.74], "O75": [4.89, 3.74, 9.03], "O76": [7.73, 10.74, 7.99], "O77": [4.26, 5.01, 4.05], "O78": [1.16, 2.95, 5.82], "O79": [8.34, 5.67, 1.42], "O80": [8.46, 7.83, 3.58], "O81": [10.28, 5.95, 4.47], "O82": [1.17, 4.69, 9.47], "O83": [10.96, 4.36, 7.49], "O84": [5.42, 10.47, 3.91], "O85": [8.8, 7.98, 0.19], "O86": [8.98, 8.61, 8.41], "O87": [11.08, 3.72, 3.33], "O88": [8.7, 2.96, 7.78], "O89": [1.09, 10.15, 2.43], "O90": [2.82, 9.36, 9.46], "Si91": [2.98, 1.28, 2.51], "Si92": [8.6, 2.3, 6.36], "Si93": [3.53, 7.18, 7.22], "Si94": [1.56, 8.88, 10.3], "Si95": [0.46, 10.25, 6.33], "Si96": [6.07, 2.03, 2.23], "Si97": [6.41, 0.03, 7.99], "Si98": [2.75, 6.85, 0.89], "Si99": [9.26, 7.24, 7.6], "Si100": [3.07, 1.34, 10.81], "Si101": [0.71, 7.64, 7.78], "Si102": [1.84, 4.31, 10.87], "Si103": [9.43, 6.55, 0.59], "Si104": [4.55, 4.57, 7.71], "Si105": [8.79, 6.67, 4.64], "Si106": [8.82, 10.08, 9.07], "Si107": [8.27, 9.43, 0.6], "Si108": [2.06, 10.32, 3.7], "Al109": [6.08, 5.93, 1.3]}}, "gap_in_hse06_ev": 5.85, "gap_in_r2scan_ev": 4.68, "levels": [{"charges": "+3/+2", "above_valence_edge_in_hse06_ev": 4.21, "below_conduction_edge_in_hse06_ev": 1.64, "above_valence_edge_in_r2scan_ev": 3.4}, {"charges": "+2/+1", "above_valence_edge_in_hse06_ev": 3.63, "below_conduction_edge_in_hse06_ev": 2.22, "above_valence_edge_in_r2scan_ev": 2.94}, {"charges": "+3/+1", "above_valence_edge_in_hse06_ev": 3.92, "below_conduction_edge_in_hse06_ev": 1.93, "above_valence_edge_in_r2scan_ev": 3.17}], "vertical_levels": [{"from_charge": "+2", "to_charge": "+3", "above_valence_edge_in_hse06_ev": 1.89, "below_conduction_edge_in_hse06_ev": 3.96}, {"from_charge": "+1", "to_charge": "+2", "above_valence_edge_in_hse06_ev": 1.45, "below_conduction_edge_in_hse06_ev": 4.4}], "u_by_charge_in_hse06_ev": {"+2": -0.58}, "states_in_hse06": [{"charge": "+3", "unpaired_electrons": 0, "lowest_of_the_charges_tried_at_fermi_levels": "below 3.92 eV", "formation_energy_in_r2scan_ev": -8.86, "correction_included_in_hse06_ev": 1.83, "bonds_of_the_added_Al": "O at 1.79, O at 1.80, O at 1.81, O at 1.82 Å", "unpaired_electrons_tried_in_either_method": [0], "starts": {"HSE06": 1, "r²SCAN": 12}, "largest_force_ev_per_angstrom": 0.033, "relaxed_positions_of_atoms_that_moved_over_0.15_angstrom": {"Hf1": [4.76, 9.13, 5.19], "Hf2": [10.94, 10.88, 1.6], "Hf3": [3.08, 10.63, 7.86], "Hf6": [0.15, 0.27, 9.44], "Hf7": [7.37, 9.41, 3.49], "Hf9": [5.06, 0.44, 4.67], "Hf10": [8.43, 10.52, 6.14], "Hf12": [3.58, 6.72, 3.59], "Hf16": [9.67, 4.19, 9.38], "Hf17": [8.78, 1.34, 4.0], "O19": [4.85, 11.32, 8.33], "O21": [7.88, 9.94, 10.54], "O22": [9.83, 2.87, 11.32], "O25": [8.47, 10.95, 4.18], "O27": [1.01, 11.39, 7.45], "O28": [5.45, 7.6, 3.47], "O29": [8.64, 7.03, 6.33], "O30": [4.33, 6.81, 1.32], "O31": [2.24, 2.97, 10.22], "O32": [9.95, 10.95, 9.24], "O34": [10.93, 7.21, 7.44], "O35": [2.03, 6.46, 2.18], "O38": [-0.04, 2.06, 8.72], "O40": [4.04, 8.82, 7.23], "O41": [4.52, 1.64, 10.63], "O42": [2.07, 6.79, 7.45], "O45": [0.67, 7.91, 9.39], "O46": [8.83, 2.74, 2.49], "O47": [6.87, 9.21, 5.49], "O48": [9.06, 5.95, 8.75], "O49": [2.26, 1.25, 0.97], "O52": [9.0, 10.1, 1.65], "O55": [6.82, 8.76, 1.49], "O56": [10.25, 6.54, 2.02], "O57": [3.89, 10.91, 5.76], "O59": [7.66, 5.42, 4.5], "O60": [9.51, 5.21, 11.29], "O62": [2.7, 5.47, 10.98], "O64": [8.85, 0.76, 6.34], "O65": [2.15, 8.14, 0.22], "O66": [6.35, 0.08, 6.22], "O67": [1.21, 9.06, 6.96], "O68": [2.91, -0.09, 3.31], "O69": [2.28, 0.49, 9.58], "O71": [11.15, 0.8, 0.46], "O72": [0.53, 10.0, 10.9], "O73": [2.99, 8.97, 3.84], "O74": [6.73, 1.45, 8.48], "O75": [4.99, 3.91, 9.07], "O76": [7.52, 10.71, 8.08], "O79": [7.46, 6.11, 1.5], "O80": [8.53, 7.84, 3.83], "O81": [10.32, 5.87, 4.63], "O82": [0.53, 4.66, 9.54], "O84": [5.53, 10.37, 3.7], "O88": [8.79, 3.09, 7.91], "O89": [0.89, 10.12, 2.42], "O90": [2.67, 9.54, 9.39], "Si92": [8.65, 2.37, 6.53], "Si97": [6.26, 0.07, 7.85], "Si98": [2.78, 6.77, 0.74], "Si99": [9.34, 7.16, 7.77], "Si100": [2.95, 1.52, 10.66], "Si102": [1.54, 4.36, 10.76], "Si103": [9.03, 6.55, 0.98], "Si105": [8.79, 6.54, 4.78], "Si106": [8.65, 10.03, 9.12], "Si107": [8.11, 9.24, 0.6], "Al109": [6.03, 7.18, 1.83]}}, {"charge": "+2", "unpaired_electrons": 1, "carriers": "on or beside the defect", "formation_energy_in_r2scan_ev": -5.46, "correction_included_in_hse06_ev": 0.85, "bonds_of_the_added_Al": "O at 1.80, O at 1.87, O at 1.93, O at 1.99, O at 2.02 Å", "atoms_with_most_spin": [{"atom": "Hf12", "spin": 0.36, "from_the_added_atom_angstrom": 3.0, "bonds": "O at 2.03, O at 2.05, O at 2.10, O at 2.18, O at 2.24, O at 2.67 Å"}, {"atom": "Al109", "spin": 0.29}], "other_minima": [{"uncorrected_energy_over_this_in_hse06_ev": 0.09, "unpaired_electrons": 1}], "unpaired_electrons_tried_in_either_method": [1], "starts": {"HSE06": 2, "r²SCAN": 21}, "largest_force_ev_per_angstrom": 0.039, "relaxed_positions_of_atoms_that_moved_over_0.15_angstrom": {"Hf1": [4.72, 9.14, 5.22], "Hf2": [11.01, 10.85, 1.59], "Hf3": [3.08, 10.57, 7.95], "Hf5": [11.15, 3.96, 5.54], "Hf6": [0.12, 0.18, 9.43], "Hf7": [7.33, 9.55, 3.6], "Hf8": [8.03, 3.9, 0.91], "Hf10": [8.46, 10.57, 6.32], "Hf11": [10.74, 2.42, 1.6], "Hf12": [4.05, 6.72, 3.29], "Hf13": [0.35, 5.3, 2.71], "Hf14": [6.07, 4.01, 4.74], "Hf15": [1.19, 3.33, 7.98], "Hf16": [9.73, 4.19, 9.36], "Hf17": [8.78, 1.38, 3.91], "Hf18": [2.82, 3.58, 4.95], "O19": [4.82, 11.27, 8.47], "O21": [7.94, 9.7, 10.69], "O22": [9.86, 2.81, 11.27], "O25": [8.48, 11.07, 4.34], "O27": [1.02, 11.32, 7.48], "O28": [5.72, 7.9, 3.77], "O29": [8.5, 6.91, 6.41], "O30": [4.14, 7.11, 1.28], "O31": [2.25, 2.93, 10.16], "O32": [9.87, 10.91, 9.31], "O34": [10.88, 7.21, 7.26], "O35": [2.1, 6.27, 2.29], "O36": [0.59, 4.08, 0.93], "O38": [-0.05, 1.98, 8.72], "O39": [9.82, 2.44, 5.44], "O40": [3.98, 8.78, 7.21], "O41": [4.52, 1.65, 10.61], "O42": [2.03, 6.74, 7.33], "O45": [0.55, 7.9, 9.22], "O47": [6.96, 9.31, 5.6], "O48": [9.17, 5.99, 8.83], "O49": [2.25, 1.3, 0.97], "O51": [1.3, 4.97, 4.53], "O52": [9.1, 10.08, 1.74], "O53": [10.42, 0.73, 2.86], "O55": [7.11, 8.51, 1.78], "O56": [10.62, 6.54, 2.06], "O57": [3.87, 10.99, 5.87], "O58": [3.88, 7.19, 5.41], "O59": [7.39, 5.57, 4.38], "O60": [9.79, 5.16, 11.27], "O62": [2.69, 5.45, 11.0], "O63": [4.44, 6.24, 7.91], "O64": [8.77, 0.73, 6.86], "O67": [1.23, 9.02, 6.82], "O68": [2.99, 0.05, 3.35], "O69": [2.29, 0.43, 9.61], "O71": [11.2, 0.76, 0.43], "O72": [0.44, 9.98, 10.8], "O73": [3.12, 9.15, 3.84], "O74": [6.71, 1.42, 8.65], "O75": [4.96, 3.97, 9.12], "O76": [7.43, 10.61, 8.27], "O77": [4.22, 4.88, 4.13], "O78": [1.21, 2.78, 5.98], "O79": [8.0, 5.9, 1.74], "O80": [8.43, 7.69, 3.84], "O81": [10.11, 5.63, 4.72], "O82": [0.55, 4.61, 9.54], "O83": [11.1, 4.3, 7.53], "O84": [5.57, 10.51, 3.79], "O85": [9.21, 7.87, 0.29], "O87": [11.13, 3.5, 3.39], "O88": [8.72, 3.26, 7.83], "O90": [2.62, 9.41, 9.43], "Si91": [2.99, 1.41, 2.42], "Si92": [8.59, 2.3, 6.6], "Si93": [3.55, 7.21, 7.01], "Si94": [1.42, 8.78, 10.28], "Si97": [6.25, 0.04, 8.04], "Si99": [9.34, 7.15, 7.77], "Si100": [2.96, 1.49, 10.65], "Si101": [0.76, 7.69, 7.63], "Si102": [1.57, 4.32, 10.76], "Si103": [9.41, 6.46, 1.03], "Si105": [8.71, 6.44, 4.89], "Si106": [8.6, 9.94, 9.25], "Si107": [8.25, 9.06, 0.78], "Al109": [6.98, 6.83, 2.9]}}, {"charge": "+1", "unpaired_electrons": 0, "carriers": "on or beside the defect", "lowest_of_the_charges_tried_at_fermi_levels": "above 3.92 eV", "formation_energy_in_r2scan_ev": -2.52, "correction_included_in_hse06_ev": 0.34, "bonds_of_the_added_Al": "O at 1.83, O at 1.87, O at 1.93, O at 2.05 Å", "other_minima": [{"uncorrected_energy_over_this_in_hse06_ev": 0.26, "unpaired_electrons": 0}], "unpaired_electrons_tried_in_either_method": [0, 2], "starts": {"HSE06": 2, "r²SCAN": 34}, "largest_force_ev_per_angstrom": 0.022, "relaxed_positions_of_atoms_that_moved_over_0.15_angstrom": {"Hf1": [4.61, 9.4, 5.2], "Hf2": [10.96, 10.86, 1.61], "Hf4": [6.22, 2.65, 9.92], "Hf5": [11.15, 3.94, 5.53], "Hf7": [7.26, 9.56, 3.67], "Hf8": [8.02, 3.91, 0.92], "Hf9": [5.61, 0.77, 5.11], "Hf10": [8.5, 10.55, 6.35], "Hf12": [4.08, 6.83, 3.36], "Hf13": [0.35, 5.35, 2.77], "Hf14": [5.98, 4.4, 4.42], "Hf15": [1.19, 3.36, 7.98], "Hf16": [9.72, 4.11, 9.35], "Hf17": [8.78, 1.43, 3.89], "Hf18": [2.83, 3.53, 4.94], "O19": [4.96, 11.15, 8.74], "O20": [7.33, 2.08, 5.52], "O21": [8.01, 9.7, 10.74], "O22": [9.85, 2.8, 11.24], "O23": [4.54, 1.57, 2.1], "O25": [8.44, 11.15, 4.38], "O26": [1.16, 10.9, 4.94], "O27": [1.04, 11.27, 7.54], "O28": [5.6, 8.23, 3.69], "O29": [8.68, 6.98, 6.38], "O30": [4.16, 7.12, 1.33], "O31": [2.28, 3.07, 10.08], "O32": [9.98, 10.86, 9.38], "O34": [11.03, 7.05, 7.35], "O35": [2.07, 6.38, 2.33], "O37": [5.61, 4.53, 6.33], "O38": [-0.02, 2.0, 8.76], "O39": [9.68, 2.52, 5.43], "O40": [4.03, 8.89, 7.22], "O41": [4.55, 1.8, 10.57], "O42": [2.17, 6.8, 7.43], "O45": [0.63, 7.99, 9.23], "O46": [8.88, 2.78, 2.41], "O47": [7.03, 9.3, 5.61], "O48": [9.15, 5.88, 8.78], "O49": [2.23, 1.48, 0.88], "O50": [6.3, 3.64, 2.5], "O51": [1.31, 4.93, 4.56], "O52": [9.09, 10.07, 1.8], "O53": [10.42, 0.76, 2.86], "O54": [6.82, 1.18, 3.19], "O55": [7.09, 8.5, 1.78], "O56": [10.61, 6.53, 2.06], "O57": [4.02, 11.24, 6.02], "O58": [3.94, 7.3, 5.42], "O59": [7.81, 5.13, 4.63], "O60": [9.79, 5.15, 11.26], "O62": [2.67, 5.53, 11.04], "O63": [4.56, 6.27, 7.88], "O64": [9.01, 0.66, 7.0], "O66": [6.5, -0.05, 6.7], "O67": [1.24, 8.98, 6.73], "O68": [2.72, 0.01, 3.05], "O69": [2.37, 0.56, 9.54], "O71": [11.22, 0.78, 0.45], "O72": [0.52, 10.04, 10.85], "O73": [3.02, 9.29, 3.93], "O74": [6.96, 1.17, 8.96], "O75": [5.14, 3.86, 8.85], "O76": [7.58, 10.38, 8.35], "O77": [4.01, 4.95, 4.03], "O78": [1.19, 2.76, 5.99], "O79": [7.97, 5.91, 1.72], "O80": [8.26, 7.54, 3.86], "O81": [10.33, 5.75, 4.68], "O82": [0.54, 4.68, 9.51], "O83": [11.04, 4.22, 7.53], "O84": [5.62, 10.77, 3.95], "O85": [9.24, 7.87, 0.32], "O86": [9.13, 8.49, 8.51], "O87": [11.14, 3.5, 3.4], "O88": [8.61, 3.16, 7.87], "O89": [0.77, 10.04, 2.52], "O90": [2.68, 9.52, 9.43], "Si91": [2.95, 1.43, 2.35], "Si92": [8.57, 2.16, 6.66], "Si93": [3.66, 7.29, 7.03], "Si96": [6.04, 2.08, 2.08], "Si97": [6.41, -0.17, 8.31], "Si99": [9.47, 7.07, 7.79], "Si100": [2.99, 1.64, 10.59], "Si101": [0.86, 7.7, 7.66], "Si102": [1.55, 4.41, 10.75], "Si103": [9.4, 6.44, 1.03], "Si104": [4.62, 4.66, 7.58], "Si105": [8.81, 6.37, 4.89], "Si106": [8.77, 9.82, 9.33], "Si107": [8.27, 9.05, 0.83], "Si108": [1.93, 10.44, 3.58], "Al109": [6.87, 6.89, 2.8]}}]}